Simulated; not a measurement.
{"series": "dissociative adsorption, as the crystal changes (reaction: GeH₄(g) → GeH₃* + H*; face: (000-1)-2×2 with metal adatoms; cover of the other sites: none; site: an adatom and the nearest rest atom)", "what_changes": "the crystal", "about": "These values are gathered from the members' own records, and the series may have further members that aren't given here. A pair of members is compared in the methods that have both. The methods disagree on it if two put it in opposite orders, each by more than any stated margin, and it's otherwise too close to tell if one is within that margin. Signs are counted likewise. A percentage is null where the mean size is within the margin. Agreement between methods doesn't show that they're right.", "quantities": [{"quantity": "the adsorption energy, in eV", "methods_and_checks": ["Plane-wave PAW DFT on slabs in the DFT code, with no zero-point terms. A learned potential proposed the structures, r²SCAN+rVV10 converged them, and any other method is a single point on those. This sort of step missed our check against measurements. Against 3 measured activation energies of hydrides' and HCl's sticking on Si(001) and Ge(001), with zero-point terms added and the lowest of our mechanisms for each, r²SCAN+rVV10 was off by 0.33 eV on average (98% of their mean size), and too low in each. On the same structures the error was 0.26 eV (77%) in HSE06-D3(BJ), 0.21 eV (62%) in rev-vdW-DF2, 0.19 eV (57%) in RPBE. An apparent activation energy of sticking is only a rough measure of the saddle's energy from the gas. RPBE has no dispersion term, so can put a state that dispersion binds, as it does a large adsorbed molecule, far too high. The methods' agreement is therefore also counted without it."], "members": [{"member": "AlN, at an adatom and the nearest rest atom (bare Al and bare N)", "note": "Its own record lists a doubt.", "r²SCAN+rVV10": -0.61, "HSE06-D3(BJ)": -0.75, "rev-vdW-DF2": -0.52, "RPBE": -0.16, "ωB97M-V": -0.64}, {"member": "GaN, at an adatom and the nearest rest atom (bare Ga and bare N)", "r²SCAN+rVV10": -0.53, "HSE06-D3(BJ)": -0.67, "rev-vdW-DF2": -0.41, "RPBE": 0.02}, {"member": "InN, at an adatom and the nearest rest atom (bare In and bare N)", "r²SCAN+rVV10": -0.39, "HSE06-D3(BJ)": -0.54, "rev-vdW-DF2": -0.28, "RPBE": 0.13}], "agreement": {"margin": 0.03, "all methods but RPBE": {"on_each_member's_sign": {"agree": 3, "disagree": 0}, "on_each_pair's_order": {"agree": 3, "disagree": 0}}, "all methods": {"on_each_member's_sign": {"agree": 1, "disagree": 1, "too_close_to_tell": 1}, "on_each_pair's_order": {"agree": 3, "disagree": 0}}, "HSE06-D3(BJ) against r²SCAN+rVV10": {"on_each_member's_sign": {"agree": 3, "disagree": 0}, "on_each_pair's_order": {"agree": 3, "disagree": 0}, "mean_difference": -0.143, "mean_absolute_difference_as_percent_of_the_mean_size": 28.1, "mean_absolute_difference_in_changes_between_members_as_percent_of_their_mean_size": 4.5}, "rev-vdW-DF2 against r²SCAN+rVV10": {"on_each_member's_sign": {"agree": 3, "disagree": 0}, "on_each_pair's_order": {"agree": 3, "disagree": 0}, "mean_difference": 0.107, "mean_absolute_difference_as_percent_of_the_mean_size": 20.9, "mean_absolute_difference_in_changes_between_members_as_percent_of_their_mean_size": 13.6}, "RPBE against r²SCAN+rVV10": {"on_each_member's_sign": {"agree": 1, "disagree": 1, "too_close_to_tell": 1}, "on_each_pair's_order": {"agree": 3, "disagree": 0}, "mean_difference": 0.507, "mean_absolute_difference_as_percent_of_the_mean_size": 99.3, "mean_absolute_difference_in_changes_between_members_as_percent_of_their_mean_size": 45.5}}}, {"quantity": "the reaction energy, in eV", "methods_and_checks": ["Plane-wave PAW DFT on slabs in the DFT code, with no zero-point terms. A learned potential proposed the structures, r²SCAN+rVV10 converged them, and any other method is a single point on those. This sort of step missed our check against measurements. Against 3 measured activation energies of hydrides' and HCl's sticking on Si(001) and Ge(001), with zero-point terms added and the lowest of our mechanisms for each, r²SCAN+rVV10 was off by 0.33 eV on average (98% of their mean size), and too low in each. On the same structures the error was 0.26 eV (77%) in HSE06-D3(BJ), 0.21 eV (62%) in rev-vdW-DF2, 0.19 eV (57%) in RPBE. An apparent activation energy of sticking is only a rough measure of the saddle's energy from the gas. RPBE has no dispersion term, so can put a state that dispersion binds, as it does a large adsorbed molecule, far too high. The methods' agreement is therefore also counted without it."], "members": [{"member": "AlN, at an adatom and the nearest rest atom (bare Al and bare N)", "note": "Its own record lists a doubt.", "r²SCAN+rVV10": -2.88, "HSE06-D3(BJ)": -3.12, "rev-vdW-DF2": -2.71, "RPBE": -2.54, "ωB97M-V": -2.95}, {"member": "GaN, at an adatom and the nearest rest atom (bare Ga and bare N)", "r²SCAN+rVV10": -3.23, "HSE06-D3(BJ)": -3.51, "rev-vdW-DF2": -3.01, "RPBE": -2.79}, {"member": "InN, at an adatom and the nearest rest atom (bare In and bare N)", "r²SCAN+rVV10": -3.21, "HSE06-D3(BJ)": -3.56, "rev-vdW-DF2": -2.93, "RPBE": -2.76}], "agreement": {"margin": 0.03, "all methods but RPBE": {"on_each_member's_sign": {"agree": 3, "disagree": 0}, "on_each_pair's_order": {"agree": 2, "disagree": 1}}, "all methods": {"on_each_member's_sign": {"agree": 3, "disagree": 0}, "on_each_pair's_order": {"agree": 2, "disagree": 1}}, "HSE06-D3(BJ) against r²SCAN+rVV10": {"on_each_member's_sign": {"agree": 3, "disagree": 0}, "on_each_pair's_order": {"agree": 2, "disagree": 0, "too_close_to_tell": 1}, "mean_difference": -0.29, "mean_absolute_difference_as_percent_of_the_mean_size": 9.3, "mean_absolute_difference_in_changes_between_members_as_percent_of_their_mean_size": 31.4}, "rev-vdW-DF2 against r²SCAN+rVV10": {"on_each_member's_sign": {"agree": 3, "disagree": 0}, "on_each_pair's_order": {"agree": 2, "disagree": 0, "too_close_to_tell": 1}, "mean_difference": 0.223, "mean_absolute_difference_as_percent_of_the_mean_size": 7.2, "mean_absolute_difference_in_changes_between_members_as_percent_of_their_mean_size": 31.4}, "RPBE against r²SCAN+rVV10": {"on_each_member's_sign": {"agree": 3, "disagree": 0}, "on_each_pair's_order": {"agree": 2, "disagree": 0, "too_close_to_tell": 1}, "mean_difference": 0.41, "mean_absolute_difference_as_percent_of_the_mean_size": 13.2, "mean_absolute_difference_in_changes_between_members_as_percent_of_their_mean_size": 31.4}}}]}